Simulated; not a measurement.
{"formula": "FeAl3", "space_group": "P4_2/mnm", "property": "band gap's change with temperature", "method": {"name": "the non-adiabatic theory of Allen, Heine and Cardona, with r²SCAN's electrons and harmonic phonons from displaced atoms in a supercell, and a learned potential's thermal expansion", "program": "VASP 6.6.1, with our DFT code for the Born charges, the electronic permittivity and the expansion's effect on the gap; UPET 0.3.1 for the learned potentials; phonopy 4.13.0 to test the phonons; and our own scripts for the force constants, the longest polar waves, Fröhlich's estimate and the expansion", "known_error": "In our tests on tetrahedral group IV, III–V and II–VI semiconductors, 12 slopes near 300 K were typically 12% off measurement, mostly too gentle, and 15 zero-point shifts 40% off (most against the values in Miglio et al., arXiv:2011.12765), mostly too large in size, but other crystals may err far more: in LiH the method missed nearly all of the gap's measured fall from 0 to 300 K."}, "notes": ["Each shift, and each change of the cell, is from the static crystal, whose atoms are at rest. A band edge's shift is positive upward in energy. The edges' wave vectors are the ground state's, and a real or warm crystal may order its valleys otherwise. Excitons, spin–orbit coupling and the phonons' anharmonicity are left out.", "The thermal expansion is by the quasi-harmonic approximation to first order, in the learned potential PET-OMAD, on a structure that the potential relaxed and DFT didn't. Its strains are put on the cell that is given, and DFT gives their effect on the gap.", "Such potentials' expansions are typically 10 to 20% off measurement, and sometimes far more, and they often err on which axis expands more.", "The phonons were calculated in one supercell, of 64 atoms and with one wave vector for its electrons, and interpolated to a mesh of 12×12×12, with a correction for longer polar waves.", "Fröhlich's binding, αħω, is what the field of the polar phonons alone would give a carrier at its band edge, and is only for comparison. Its mass is the square of the mean of √m over directions and over the edge's bands, a polar phonon's energy from the edge.", "A band edge's k is in the reciprocal vectors of the cell that is given.", "The gap at 300 K is the ground state's gap plus the shift, so it has that gap's error.", "The remaining notes are on the crystal's structure and ground state.", "r²SCAN puts the magnetic metals Cr, Fe and Co too low in energy beside many of their compounds, so one that has been made can seem unstable, most of all where that element is among its competing phases.", "In an intermetallic compound, boride, carbide or silicide of a transition metal, the gap in r²SCAN can be too wide as well as too narrow."], "caution": "Some of these results are doubtful; see the notes after them.", "structure": {"cell": {"a": 6.239, "c": 6.265}, "sites": [["Fe", "4f", 0.1544, 0.1544, 0], ["Al", "4c", 0, 0.5, 0], ["Al", "8j", 0.344, 0.344, 0.2628]], "relaxed_in": "r²SCAN", "starting_structure": "a calculated one from the Alexandria database"}, "values": {"slope_at_300_K_meV_per_K": -0.18, "zero_point_shift_meV": -55, "shift_at_300_K_meV": -87, "change_from_0_to_300_K_meV": -32, "band_gap_at_300_K_in_r²SCAN_eV": 0.19, "by_vibrations_at_a_fixed_lattice": {"slope_at_300_K_meV_per_K": -0.23, "zero_point_shift_meV": -66, "shift_at_300_K_meV": -106}, "by_thermal_expansion": {"slope_at_300_K_meV_per_K": 0.05, "zero_point_shift_meV": 11, "shift_at_300_K_meV": 19}, "valence_edge_at_a_fixed_lattice": {"at": "A", "slope_at_300_K_meV_per_K": 0.07, "zero_point_shift_meV": 22, "shift_at_300_K_meV": 36}, "conduction_edge_at_a_fixed_lattice": {"at": "a point near k = (0, 0, 0.39)", "slope_at_300_K_meV_per_K": -0.15, "zero_point_shift_meV": -44, "shift_at_300_K_meV": -71}, "frohlich_coupling": {"hole": 0.33, "electron": 0.41}, "frohlich_binding_meV": {"hole": 13, "electron": 16}, "frohlich_mass_m_e": {"hole": 0.65, "electron": 1.0}, "mean_electronic_permittivity": 21.2, "mean_static_permittivity": 40.2, "mean_polar_phonon_meV": 39, "mean_phonon_meV": 35, "rms_displacement_along_one_axis_pm": {"Al": {"0 K": 5.2, "300 K": 8.2}, "Fe": {"0 K": 3.6, "300 K": 5.7}}, "volume_change_in_a_learned_potential_percent": {"0 K": 0.63, "300 K": 1.06}, "axes_change_at_300_K_in_a_learned_potential_percent": {"a": 0.33, "c": 0.39}}, "ground_state": {"method": "r²SCAN", "program": "our DFT code", "energy_above_hull_meV_per_atom": 19, "band_gap_eV": 0.28, "magnetic_order": "none"}, "notes_on_the_results": {"notes": ["A second learned potential, PET-MAD, gives its own expansion, likewise of a structure that it relaxed, which moves the gap by +15 meV at 0 K and +31 meV at 300 K, with a slope of +0.081 meV/K.", "Halving that mesh moves the shifts at 0 and 300 K by 3 and 1 meV, and the slope by 0.01 meV/K.", "The conduction edge's shift was taken 0.06 Å⁻¹ from it, at the nearest point that the sums' meshes hold, which makes it less sure.", "The gap is narrower than any on which the supercell's one wave vector has been tested, so that may screen the vibrations wrongly.", "In VASP's runs for the vibrations, the gap between the wave vectors of the ground state's edges is 0.27 eV before any shift."]}, "run_times": {"this_property": ["Our DFT code, r²SCAN single point, 8 runs (16 atoms): from 8 s (5×5×5 k-mesh) to 10 s (150 k-points) on 4 vCPUs (AMD EPYC), summing to 71 s.", "Our DFT code, r²SCAN DFPT permittivity and Born charges with their ground state (16 atoms, 5×5×5 k-mesh, further k-points of its own for the field's response): 20 s on 16 vCPUs (AMD EPYC).", "The learned potential PET-OMAD, relaxation, and quasi-harmonic phonons in supercells (16-atom unit cell): 96 s on 4 vCPUs (Intel Xeon).", "Our DFT code, r²SCAN single point with band energies, 7 runs (16 atoms, 5×5×5 k-mesh, bands at 61 k-points): 7 to 10 s each on 16 vCPUs (AMD EPYC), summing to 59 s.", "Our DFT code, r²SCAN single point with band energies (16 atoms, 5×5×5 k-mesh, bands at 1 k-point): 8 s on 4 vCPUs (AMD EPYC).", "The learned potential PET-MAD, relaxation, and quasi-harmonic phonons in supercells (16-atom unit cell): 2.6 min on 4 vCPUs (Intel Xeon)."]}}